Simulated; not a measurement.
{"formula": "Tl2Ag2US4", "space_group": "C2/m", "property": "band gap", "method": {"name": "HSE06, without phonons or spin–orbit coupling", "program": "dft", "known_error": "We have no test on such magnets, and in our tests on four magnetic dioxides of actinides HSE06 missed the measured gap by 0.3 eV on average."}, "notes": ["The least direct gap is taken within one spin.", "Spin–orbit coupling, which is left out, splits a partly filled f shell, and may change this gap markedly.", "Coordinates of k are in the reciprocal axes of the conventional cell.", "The remaining notes are on the crystal's structure and ground state.", "A partly filled 5f shell has several states in r²SCAN, and a calculation can end in one that is up to 0.1 eV per atom above the lowest, with another gap and another ranking of the magnetic orders.", "The ground state's moments on uranium are the spins alone, without the orbital moments that spin–orbit coupling brings. The real moments on uranium, and their order, may be quite different, or they may vanish.", "r²SCAN puts the filled 5f levels of uranium too high and the empty ones too low, so the real gap may be much wider than r²SCAN's.", "r²SCAN can choose the wrong magnetic order, or give one to a crystal that really has none."], "caution": "Some of these results are doubtful; see the notes after them.", "structure": {"cell": {"a": 14.103, "b": 4.184, "c": 9.482, "beta": 127.77}, "sites": [["Tl", "4i", 0.3795, 0, 0.2767], ["Ag", "4i", 0.3015, 0, 0.6313], ["U", "2a", 0, 0, 0], ["S", "4i", 0.0753, 0, 0.3402], ["S", "4i", 0.349, 0, 0.9366]], "relaxed_in": "r²SCAN", "starting_structure": "a calculated one, made by putting other elements into a structure from the Materials Project or the Crystallography Open Database and relaxing it with the learned potential PET-OMat"}, "values": {"band_gap_eV": 1.84, "gap_type": "indirect", "valence_top_at": "Γ", "conduction_bottom_at": "zone-boundary point k = (1, 0, −0.5)", "least_direct_gap_eV": 2.08, "least_direct_gap_at": "zone-boundary point k = (1, 0, −0.5)", "band_gap_with_spin_orbit_eV": null}, "ground_state": {"method": "r²SCAN", "program": "dft", "energy_above_hull_meV_per_atom": 0, "band_gap_eV": 0.67, "band_gap_with_spin_orbit_eV": 0.51, "magnetic_order": "ferromagnetic", "kind_of_order_is_decided_in_this_method": false}, "notes_on_the_results": {"notes": ["Both edges belong to the majority spin.", "HSE06's state is the lower of two that were found with the d or f orbitals filled differently, by 2 meV per atom.", "HSE06 with spin–orbit coupling isn't set up here for magnets. The change that the coupling makes in r²SCAN would leave a gap of 1.68 eV, but what it does to this partly filled shell there needn't hold in HSE06.", "The remaining notes are on the crystal's structure and ground state.", "The magnetic order is undecided, since the lowest states are too close to rank with confidence.", "The magnetic order is in doubt, since the runs that ranked the orders may have filled the orbitals differently."]}, "run_times": {"this_property": ["HSE06 single point with band energies, 2 runs (9 atoms, 45 k-points, bands at 9 k-points, spin-polarised): 5.5 to 22 min each on 16 vCPUs.", "PBEsol+U single point, with its SCF unconverged (9 atoms, 24 k-points, spin-polarised): 98 s on 4 vCPUs (Intel Xeon).", "PBEsol+U single point, 2 runs (9 atoms, 24 k-points, spin-polarised): 17 to 98 s each on 4 vCPUs (Intel Xeon).", "PBEsol+U search for the lowest filling of the orbitals (9 atoms, 24 k-points, spin-polarised, light settings): 4.0 min on 4 vCPUs (Intel Xeon).", "Together these used 7.9 vCPU-hours."]}}